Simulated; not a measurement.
{"formula": "Al(SO4)(OH)", "space_group": "C2/c", "property": "elastic stiffness", "method": {"name": "r²SCAN, from the stresses under strains of about 1% with the atoms relaxed, at 0 K", "program": "dft", "known_error": "In our tests of r²SCAN on semiconductors and insulators without moments, the bulk modulus was typically 6% from the measured one (167 crystals), and the shear modulus 4%, mostly too high (57)."}, "notes": ["The constants are the independent ones, in Voigt's notation, with x along a and y in the plane of a and b.", "The first three moduli are a polycrystal's, as Hill's means of Reuss's and Voigt's bounds, and they give the sound speeds and the Debye temperature. The hydrostatic bulk modulus is a single crystal's, in the limit of zero pressure. The minimum conductivity is Cahill's estimate of what vibrations alone would carry in the same solid fully disordered, at high temperature, and isn't the crystal's.", "An elastically stable crystal can still have unstable vibrations.", "The remaining notes are on the crystal's structure and ground state.", "The gap in r²SCAN is typically 20 to 30% too narrow, by our tests."], "values": {"bulk_modulus_GPa": 89.8, "shear_modulus_GPa": 59.5, "young_modulus_GPa": 146, "poisson_ratio": 0.23, "elastically_stable": true, "elastic_constants_GPa": {"C11": 228, "C12": 53.7, "C13": 80.1, "C22": 112, "C23": 28.9, "C33": 216, "C44": 45.0, "C55": 89.0, "C66": 51.8, "C15": 17.3, "C25": -12.5, "C35": -22.3, "C46": 5.5}, "density_g_per_cm3": 3.03, "hydrostatic_bulk_modulus_GPa": 81.7, "bulk_modulus_bounds_GPa": [81.7, 97.9], "shear_modulus_bounds_GPa": [55.6, 63.4], "universal_anisotropy_index": 0.9, "bulk_over_shear_modulus": 1.51, "young_moduli_along_x_y_z_GPa": [171, 95.9, 179], "linear_compressibilities_along_x_y_z_per_TPa": [1.31, 7.65, 3.29], "longitudinal_sound_speed_km_per_s": 7.47, "transverse_sound_speed_km_per_s": 4.43, "mean_sound_speed_km_per_s": 4.91, "debye_temperature_K": 688, "minimum_lattice_thermal_conductivity_W_per_m_K": 2.0}, "structure": {"cell": {"a": 7.116, "b": 7.056, "c": 7.016, "beta": 119.27}, "sites": [["Al", "4a", 0, 0, 0], ["H", "4e", 0, 0.2222, 0.25], ["S", "4e", 0, 0.6234, 0.25], ["O", "4e", 0, 0.0853, 0.25], ["O", "8f", 0.0021, 0.2562, 0.5791], ["O", "8f", 0.1881, 0.502, 0.8457]], "relaxed_in": "r²SCAN", "starting_structure": "a calculated one from the Materials Project"}, "ground_state": {"method": "r²SCAN", "program": "dft", "energy_above_hull_meV_per_atom": 0, "magnetic_order": "none"}, "run_times": {"this_property": ["r²SCAN relaxation in a fixed cell for the elastic constants, 9 runs (16 atoms, 128 k-points): from 8 s (1 step) to 30 s (9 steps) on 16 vCPUs (AMD EPYC), summing to 2.7 min."]}}